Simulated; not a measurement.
{"material": "amorphous Si₈₄Sr₁₆ oxide", "family": "silicate glasses and oxynitrides", "design": {"base": "Si", "second": "Sr", "second_percent": 16, "third": null, "third_percent": 0, "fourth": null, "fourth_percent": 0, "nitrogen": 0}, "nominal_atomic_percent": {"O": 64.79, "Si": 29.58, "Sr": 5.63}, "method": "One cell of this glass, which learned potentials quenched from the melt and DFT then relaxed. One cell's values scatter about the glass's. Springs kept the hot anions from pairing. So fast a quench leaves more disorder than a real glass has, and the composition may really crystallise or unmix. VASP then calculated the cells in r²SCAN+rVV10 at one k-point, without spin. A cell counts as relaxed if no force is over 0.15 eV/Å. A learned potential proposes how the ions follow a strain or a field, and directions in which it slides are pinned. That can leave one cell's modulus a fifth too high. The moduli are Voigt's averages, an upper bound. Neighbours are counted within 1.32 times the cation's usual distance to its three nearest anions, and their means are over the cations. The mean bond length averages each kind of bond's median. The formation energy is from the elements' crystals and molecules, whose runs had their own cutoff and k-meshes, with no correction. The electrons' responses are plain r²SCAN's. The spectrum is of independent electrons on a finer mesh, with the empty bands raised by HSE06's shift. Tauc's line is fitted where α is 30,000 to 200,000 per cm, and no gap is given where it ends well below the cells' lowest transitions. The index is at 633 nm, from ε∞ in a finite field, with that spectrum's dispersion.", "check_against_measurements": {"summary": "Against measurements on dense films and bulk glasses of oxides and oxynitrides, this method's mean error, and its root-mean-square error in a change, were: density 1% low and 5% (45 cases); Young's modulus 18% low and 21% (29 cases); index 1% high and 3% (34 cases); dielectric constant κ 3% low and 37% (76 cases); Tauc gap 13% low and 23% (31 cases, and 1 with no value). Over amorphous materials of all sorts, they were 1% high and 2% for 50 bond lengths, and 1% high and 13% for 53 coordination numbers. No formation energy or thermal conductivity was compared.", "properties": {"density": {"bar": "met", "least_change_taken_as_resolved": "12%"}, "Young's modulus": {"bar": "missed, with an error in a change of 21% (23% among films), against a bar of 11% and 64% for predicting no change", "least_change_taken_as_resolved": "26%"}, "refractive index": {"bar": "missed, with an error in a change of 4.1% among films, against a bar of 3.5% and 19% for predicting no change", "least_change_taken_as_resolved": "7%"}, "dielectric constant κ": {"bar": "missed, with an error in a change of 37% (45% among films), against a bar of 15% and 90% for predicting no change", "least_change_taken_as_resolved": "57%"}, "Tauc gap": {"bar": "missed, with an error in a change of 23%, against a bar of 9% and 39% for predicting no change", "least_change_taken_as_resolved": "26%"}, "mean bond length": {"bar": "missed, with an error in a change of 2.7% among films, against a bar of 2% and 22% for predicting no change", "least_change_taken_as_resolved": "4%"}, "mean coordination number": {"bar": "missed, with an error in a change of 13% (15% among films), against a bar of 10% and 69% for predicting no change", "least_change_taken_as_resolved": "17%"}}}, "atoms_in_the_cell": {"O": 65, "Si": 30, "Sr": 5}, "density_g_per_cm3": 2.678, "youngs_modulus_gpa": 54.605, "mean_coordination": 4.286, "mean_bond_length_angstrom": 1.819, "formation_energy_ev_per_atom": -3.021, "static_dielectric_constant": 5.414, "refractive_index": 1.529, "tauc_gap_ev": 6.721, "bulk_modulus_gpa": 34.171, "shear_modulus_gpa": 22.131, "electronic_dielectric_constant": 2.309, "hse06_gap_between_levels_at_gamma_ev": 5.46, "failures": [], "structure_from_the_learned_potential": {"cubic_cell_side_angstrom": 11.315, "positions_angstrom": {"O": [[4.988, 1.812, 6.784], [11.166, 5.399, 11.251], [5.812, 6.062, 2.053], [1.66, 1.709, 10.669], [5.926, 9.816, 4.221], [3.866, 1.358, 9.145], [3.865, 2.317, 1.247], [3.874, 3.81, 5.547], [4.672, 6.13, 4.407], [4.76, 6.235, 9.947], [8.054, 0.665, 6.856], [6.174, 7.932, 8.39], [1.931, 4.317, 1.221], [10.7, 5.141, 6.157], [8.309, 11.165, 0.628], [3.941, 4.274, 2.809], [2.025, 10.767, 9.354], [7.46, 6.955, 10.053], [3.357, 1.308, 4.768], [10.319, 7.778, 6.015], [3.689, 0.074, 0.032], [6.01, 1.576, 0.198], [6.413, 9.58, 10.518], [8.677, 8.957, 10.746], [6.251, 4.687, 5.955], [0.176, 7.851, 10.192], [5.237, 0.079, 2.163], [2.123, 5.978, 10.054], [1.639, 6.198, 7.004], [9.24, 6.104, 4.213], [4.471, 8.938, 2.127], [8.153, 3.382, 7.32], [3.299, 8.061, 11.225], [8.489, 2.303, 11.264], [10.588, 0.619, 10.989], [4.267, 6.089, 6.954], [1.008, 3.644, 7.476], [1.902, 2.366, 2.894], [0.995, 9.815, 7.04], [6.996, 9.36, 1.819], [3.542, 10.904, 7.241], [6.976, 4.079, 0.792], [0.985, 2.337, 5.215], [7.473, 1.995, 2.405], [1.795, 8.912, 1.974], [8.347, 2.397, 4.9], [5.755, 2.317, 4.359], [5.954, 11.173, 8.16], [10.902, 5.076, 2.46], [8.035, 9.587, 8.286], [10.667, 2.81, 9.561], [1.188, 11.255, 3.982], [8.382, 6.032, 6.73], [7.227, 4.318, 3.411], [8.518, 5.964, 1.739], [6.685, 5.102, 8.5], [3.241, 6.717, 2.194], [10.281, 1.981, 6.758], [3.024, 8.16, 5.87], [11.095, 5.722, 8.718], [8.347, 0.575, 9.388], [1.372, 1.09, 7.502], [10.447, 7.753, 2.479], [11.111, 2.941, 0.815], [3.158, 7.798, 8.533]], "Si": [[4.398, 5.825, 2.832], [4.682, 0.964, 0.957], [7.561, 9.74, 0.383], [9.831, 6.324, 2.71], [1.921, 10.889, 7.702], [0.081, 2.087, 10.749], [7.165, 2.459, 0.891], [5.658, 9.877, 2.679], [8.73, 2.101, 6.441], [0.321, 4.426, 1.188], [7.584, 11.174, 8.174], [0.564, 2.26, 6.75], [2.959, 7.117, 7.049], [3.152, 8.232, 1.548], [7.392, 4.8, 7.057], [4.466, 2.306, 5.324], [2.77, 0.658, 10.151], [2.888, 3.301, 2.055], [7.198, 2.75, 3.817], [3.342, 7.059, 9.982], [4.58, 0.704, 7.861], [7.359, 8.603, 9.554], [7.148, 5.165, 2.03], [1.799, 1.366, 4.186], [9.683, 6.357, 5.733], [0.539, 6.319, 10.087], [8.982, 0.809, 10.839], [6.142, 6.487, 9.173], [0.481, 5.142, 7.329], [4.723, 5.17, 5.701]], "Sr": [[10.543, 8.762, 8.136], [9.06, 4.458, 10.043], [11.107, 9.283, 0.812], [1.02, 8.964, 4.51], [5.193, 9.12, 6.242]]}}, "structure_relaxed_by_dft": {"cubic_cell_side_angstrom": 11.289, "positions_angstrom": {"O": [[4.972, 1.813, 6.779], [11.132, 5.39, 11.25], [5.811, 6.105, 2.036], [1.659, 1.716, 10.616], [5.89, 9.824, 4.231], [3.878, 1.324, 9.135], [3.888, 2.347, 1.21], [3.856, 3.8, 5.511], [4.681, 6.134, 4.403], [4.745, 6.22, 9.947], [8.06, 0.627, 6.798], [6.171, 7.898, 8.384], [1.937, 4.324, 1.205], [10.665, 5.091, 6.159], [8.275, 11.167, 0.603], [3.968, 4.293, 2.778], [2.014, 10.72, 9.332], [7.451, 6.923, 10.061], [3.352, 1.285, 4.757], [10.3, 7.731, 6.024], [3.652, 0.065, 0.06], [5.995, 1.559, 0.156], [6.386, 9.557, 10.501], [8.654, 8.932, 10.748], [6.229, 4.664, 5.956], [0.171, 7.84, 10.186], [5.234, 0.113, 2.167], [2.116, 5.968, 10.037], [1.613, 6.195, 6.999], [9.201, 6.063, 4.218], [4.46, 8.957, 2.11], [8.119, 3.331, 7.302], [3.284, 8.065, 11.2], [8.46, 2.331, 11.21], [10.556, 0.628, 10.905], [4.241, 6.064, 6.948], [1.035, 3.629, 7.481], [1.944, 2.38, 2.886], [0.993, 9.772, 7.008], [6.985, 9.365, 1.839], [3.541, 10.854, 7.222], [6.914, 4.082, 0.776], [1.0, 2.351, 5.2], [7.455, 2.006, 2.373], [1.777, 8.921, 1.972], [8.348, 2.4, 4.865], [5.749, 2.296, 4.349], [5.955, 11.12, 8.12], [10.882, 5.03, 2.486], [8.04, 9.547, 8.283], [10.633, 2.858, 9.54], [1.165, 11.244, 3.958], [8.358, 5.993, 6.74], [7.173, 4.317, 3.396], [8.515, 5.919, 1.726], [6.676, 5.066, 8.509], [3.23, 6.737, 2.204], [10.274, 1.965, 6.745], [3.012, 8.137, 5.842], [11.057, 5.707, 8.715], [8.312, 0.6, 9.335], [1.386, 1.077, 7.479], [10.433, 7.712, 2.495], [11.097, 2.914, 0.822], [3.152, 7.793, 8.511]], "Si": [[4.401, 5.85, 2.823], [4.67, 0.968, 0.944], [7.532, 9.736, 0.393], [9.812, 6.281, 2.722], [1.922, 10.845, 7.677], [0.081, 2.097, 10.7], [7.131, 2.462, 0.861], [5.643, 9.886, 2.686], [8.725, 2.076, 6.407], [0.324, 4.402, 1.199], [7.583, 11.13, 8.127], [0.58, 2.255, 6.736], [2.938, 7.104, 7.03], [3.138, 8.249, 1.546], [7.371, 4.757, 7.06], [4.456, 2.292, 5.31], [2.759, 0.642, 10.128], [2.91, 3.319, 2.033], [7.183, 2.744, 3.796], [3.331, 7.055, 9.963], [4.581, 0.681, 7.838], [7.346, 8.574, 9.548], [7.117, 5.164, 2.014], [1.801, 1.371, 4.168], [9.654, 6.315, 5.739], [0.531, 6.303, 10.081], [8.95, 0.834, 10.784], [6.132, 6.452, 9.176], [0.474, 5.117, 7.332], [4.708, 5.157, 5.688]], "Sr": [[10.531, 8.734, 8.124], [9.015, 4.505, 10.051], [11.057, 9.261, 0.823], [0.995, 8.944, 4.496], [5.195, 9.058, 6.231]]}}, "run_times": ["melt and quench on the learned potential PET-MAD-S 1.6 (with VASP's single points, to correct its pressure), 6 runs (99 to 102 atoms): 6,354 to 8,133 s each on 4 vCPUs (AMD EPYC).", "r²SCAN+rVV10 relaxation in VASP, 6 runs (99 to 102 atoms): 278 to 2,191 s each on 16 vCPUs (AMD EPYC, Intel Xeon).", "r²SCAN response to a field in VASP, 4 runs (99 to 102 atoms): 876 to 2,063 s each on 16 vCPUs (AMD EPYC, Intel Xeon).", "r²SCAN+rVV10 force constants in VASP, 4 runs (99 to 102 atoms): 522 to 1,499 s each on 16 vCPUs (AMD EPYC).", "r²SCAN+rVV10 elastic constants in VASP, 6 runs (99 to 102 atoms): 697 to 1,445 s each on 16 vCPUs (AMD EPYC, Intel Xeon).", "HSE06 levels in VASP, 4 runs (99 to 102 atoms): 165 to 234 s each on 16 vCPUs (AMD EPYC).", "r²SCAN optical spectrum in VASP, 4 runs (99 to 102 atoms): 609 to 778 s each on 16 vCPUs (AMD EPYC).", "r²SCAN response to a field in VASP (again, by damped steps, as the Born charges had missed their sum rule), 2 runs (99 to 102 atoms): 2,618 to 2,624 s each on 16 vCPUs (AMD EPYC)."]}